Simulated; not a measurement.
{"formula": "InSiTe3", "space_group": "C2/m", "property": "point defect", "of": {"defect": "I on Te's site", "site": ["Te", "4i", 0.2461, 0, 0.2591]}, "method": {"name": "r²SCAN+rVV10 supercell at one k-point, searched from several starting structures in PBEsol, corrected for its size, and set against HSE06's band edges", "program": "VASP 6.6.1, with our DFT code for the band edges and the permittivity, and pydefect 0.10.1 for the correction"}, "notes": ["Charges from +1 to −1 were calculated, in a supercell of 50 atoms whose images lie 11.9 Å apart. There, at one mean-value k-point, away from Γ, VASP relaxed eleven defect structures with PBEsol, and then, with r²SCAN+rVV10, the best at each charge that the defect held. A relaxation stops, often at its first step in the second functional, once it is predicted to gain under 4 meV more in the first or 8 meV in the second, and that gain is counted. One that runs out of steps may have up to 50 meV left. The size correction (after Kumagai and Oba) uses a static permittivity of 8 to 20 by axis. Of two sites it is on the one that is lowest at a charge of +1, by 0.00 eV in PBEsol. Its other charges were started only there, and on another site its levels may differ.", "I₂ is taken as no richer than at 1000 K and 1 bar, and all else is at 0 K.", "Only the nearest neighbours are listed, so longer bonds may be left out.", "The remaining notes are on the crystal's structure and ground state.", "Without spin–orbit coupling, a narrow gap in r²SCAN+rVV10 of a compound of Sb, Te, Hg or Tl can be too wide as well as too narrow.", "With spin–orbit coupling a gap in r²SCAN+rVV10 is usually too narrow, so it needn't be nearer the real one than the gap without."], "caution": "Some of these results are doubtful; see the notes after them.", "structure": {"cell": {"a": 7.067, "b": 12.245, "c": 7.675, "beta": 107.58}, "sites": [["In", "4g", 0, 0.1669, 0], ["Si", "4i", 0.4477, 0, 0.8418], ["Te", "4i", 0.2461, 0, 0.2591], ["Te", "8j", 0.2449, 0.1696, 0.7413]], "relaxed_in": "r²SCAN+rVV10", "starting_structure": "a calculated one from the Alexandria database"}, "values": {"host_band_gap_eV": 1.1, "stable_charges": [1, 0], "further_charges_may_be_stable": true, "transition_levels": [{"charges": "+1/0", "above_valence_band_eV": 1.07, "below_conduction_band_eV": 0.03, "kind": "shallow donor"}], "formation_energy_with_fermi_level_at_valence_band_top_eV": {"+1": 0.12, "0": 1.18}, "formation_energy_with_fermi_level_in_mid_gap_eV": 0.66, "growth_for_these_energies": {"favours_the_defect": "most", "chemical_potentials_from_elements_at_0_K_eV": {"I": -1.06, "Te": -0.28}, "in_equilibrium_with": ["I₂ gas at 1000 K and 1 bar", "elemental Si", "solid In₂Te₃ from our own calculations"]}}, "ground_state": {"method": "r²SCAN+rVV10", "program": "our DFT code", "energy_above_hull_meV_per_atom": 0, "magnetic_order": "none"}, "notes_on_the_results": {"notes": ["Aligned by the mean electrostatic potential, HSE06's valence-band top lies 0.20 eV below r²SCAN+rVV10's, and its conduction-band bottom 0.13 eV above r²SCAN+rVV10's, whose gap is 0.76 eV with the supercell's settings. These values leave out spin–orbit coupling, which narrows the ground state's gap by 0.14 eV. Unless it is said below, a deep level stays put while those edges move, so its depth changes by that edge's shift.", "The level (+1/0) is shallow: no deeper state of its electron was found by a search that began in PBEsol, and a hydrogen-like model with a calculated band mass of 0.45 free-electron masses binds it by roughly 0.029 eV.", "At a charge of +1, it has 1 Si at 2.51 Å, where Te had 1 Si at 2.51 Å and 2 In at 3.01 Å (of which 2 In are now 3.47 Å away).", "At a charge of −1 the extra electrons spread widely from each of the search's usual starting structures that settled in PBEsol, whose conduction band lies too low. So four distorted starting structures were relaxed again at a k-point where that band lies 0.24 eV higher. None gave a settled structure with those electrons localised in the gap. A DX centre isn't ruled out."], "on_the_method": {"known_error": "Twenty donors' levels were 0.15 eV from measured ones on average, but the seven deeper than 0.1 eV were 0.4 off and the worst 1.4; formation energies were 0.5 eV off for Schottky and Frenkel pairs, nearly all in halides, and a like calculation of neutral oxygen vacancies was 0.8 eV off."}}, "run_times": {"this_property": ["Our DFT code, r²SCAN single point, 2 runs (10 atoms): 6 s (30 k-points) and 16 s (135 k-points) on 4 vCPUs (AMD EPYC).", "Our DFT code, r²SCAN single point with band energies (10 atoms, 80 k-points, bands at 131 k-points): 10 s on 16 vCPUs (AMD EPYC).", "Our DFT code, r²SCAN single point with band energies, 2 runs (10 atoms, 80 k-points): 12 s (bands at 35 k-points) and 12 s (bands at 30 k-points) on 4 vCPUs (AMD EPYC).", "Our DFT code, HSE06 single point with band energies (10 atoms, 48 k-points, bands at 5 k-points): 2.3 min on 16 vCPUs (AMD EPYC).", "Our DFT code, r²SCAN single point with band energies (10 atoms, 4×4×4 k-mesh, bands at 4 k-points): 12 s on 4 vCPUs (AMD EPYC).", "Our DFT code, r²SCAN DFPT Γ-point phonons, permittivity and Born charges with their ground state (10 atoms, 80 k-points, 7×7×7 k-mesh for the density and further k-points of its own for the field's response): 2.3 min on 16 vCPUs (AMD EPYC).", "pydefect, finite-size charge corrections, 10 runs: 2 s each on 4 vCPUs (AMD EPYC), summing to 20 s.", "Its runs, timed or not, include those on the perfect crystal, and any on an element, but not those behind its hull of competing phases."]}}